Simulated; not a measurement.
{"formula": "BaNiZn4", "space_group": "Immm", "property": "relaxed structure and formation energy", "method": {"name": "r²SCAN", "program": "dft", "known_error": "On alloys and other crystals with few anions or none in our tests, it missed measured formation enthalpies by 0.05 eV per atom and volumes by 1.5% on average. Its competing phases and elements may have used any of our builds. Put on one zero, their energies agreed within 0.13 meV per atom in nine of ten, but about one magnetic run in fifty ended in another state."}, "notes": ["A learned potential took the relaxation's first steps, and DFT finished it. No distortion of lower symmetry was looked for, except any that an order of spins or orbitals brings, so the crystal may be unstable against one.", "The hull is built from a list of measured and predicted phases of these elements, in the same method. Most of those were relaxed by a learned potential and then loosely by DFT, which in a few left the potential's cell as it was.", "In our tests the cohesive energies of 22 transition metals missed by 0.4 eV per atom on average, and a compound carries its elements' errors in proportion.", "The states at the Fermi level are averaged over about 0.1 eV.", "A label such as Zn1 counts that element's sites, in the structure's order.", "The formation energy is relative to bcc Ba, ferromagnetic fcc Ni and hcp Zn.", "Our list of phases has no other structure of this formula, so none was compared."], "structure": {"cell": {"a": 4.914, "b": 6.341, "c": 16.052}, "sites": [["Ba", "4i", 0, 0, 0.281], ["Ni", "4e", 0.2337, 0, 0], ["Zn", "4h", 0, 0.187, 0.5], ["Zn", "4j", 0.5, 0, 0.126], ["Zn", "8l", 0, 0.2862, 0.083]], "relaxed_in": "r²SCAN", "before_relaxation": {"source": "a calculated one from the Alexandria database", "space_group": "Immm", "cell": {"a": 4.991, "b": 6.469, "c": 16.048}, "sites": [["Ba", "4i", 0, 0, 0.2831], ["Ni", "4e", 0.2359, 0, 0], ["Zn", "4h", 0, 0.1866, 0.5], ["Zn", "4j", 0.5, 0, 0.1295], ["Zn", "8l", 0, 0.2817, 0.0852]]}}, "values": {"formation_energy_eV_per_atom": -0.132, "energy_above_hull_meV_per_atom": 115, "cohesive_energy_eV_per_atom": 2.23, "band_gap_eV": 0.0, "states_at_fermi_level_per_eV_per_atom": 0.46, "unenhanced_sommerfeld_coefficient_mJ_per_K2_per_mol_of_atoms": 1.09, "density_g_per_cm3": 6.08, "volume_Å3_per_atom": 20.84, "magnetic_order": "none", "dimensions_of_bonding": 3, "is_polar": false, "nearest_neighbours_Å": {"Ni–Ni": 2.3, "Zn–Zn": 2.37, "Ni–Zn": 2.38, "Ba–Zn": 3.5}, "neighbours": {"Ba": "12 Zn at 3.50 to 3.71 Å and 4 Ba at 4.13 Å", "Ni": "2 Ni at 2.30 and 2.62 Å and 8 Zn (2 at 2.38, 2 at 2.41 and 4 at 2.53 Å)", "Zn1": "7 Zn (1 at 2.37, 4 at 2.80 and 2 at 2.83 Å), 2 Ni at 2.38 Å and 2 Ba at 3.71 Å", "Zn2": "2 Ni at 2.41 Å (66° apart), 6 Zn (2 at 2.83 and 4 at 3.13 Å) and 4 Ba at 3.50 Å", "Zn3": "2 Ni at 2.53 Å, 6 Zn at 2.66 to 3.13 Å and 3 Ba (2 at 3.56 and 1 at 3.66 Å) [1 more Zn at 3.63 Å]"}, "lowest_mixture_of_other_formulas": [{"formula": "BaZn5", "space_group": "Cmcm", "share_of_atoms": 0.5, "formation_energy_eV_per_atom": -0.26, "structure_is_from": "the Materials Project"}, {"formula": "BaNi2Zn3", "space_group": "Cmcm", "share_of_atoms": 0.5, "formation_energy_eV_per_atom": -0.235, "structure_is_from": "OQMD"}], "energy_above_that_mixture_meV_per_atom": 115}, "notes_on_the_results": {"notes": ["No lower state came from starting with parallel or opposed spins."]}, "run_times": {"relaxation_and_ground_state": ["The learned potential PET-OMat, first guess at the structure, which DFT may not use (12 atoms): 11 s on 4 vCPUs (Intel Xeon).", "r²SCAN single point, 8 runs (12 atoms): from 11 s (144 k-points, light settings) to 29 s (144 k-points, spin-polarised, light settings) on 4 vCPUs (AMD EPYC), summing to 2.4 min.", "r²SCAN single point, 5 runs: from 9 s (12 atoms, 432 k-points) to 23 s (24 atoms, 120 k-points, spin-polarised, light settings) on 16 vCPUs (AMD EPYC), summing to 90 s.", "r²SCAN relaxation, 2 runs (12 atoms): 17 s (200 k-points, 6 steps) and 17 s (432 k-points, 4 steps) on 16 vCPUs (AMD EPYC).", "r²SCAN single point with band energies (12 atoms, 200 k-points, bands at 157 k-points): 20 s on 16 vCPUs (AMD EPYC).", "Together these used 49 vCPU-minutes."]}}